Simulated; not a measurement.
{"material": "amorphous Hf₄₆La₂₃Ti₂₂Si₉ oxide", "family": "amorphous high-κ oxides", "design": {"base": "Hf", "second": "Ti", "second_percent": 22, "third": "Si", "third_percent": 9, "fourth": "La", "fourth_percent": 23, "nitrogen": 0}, "nominal_atomic_percent": {"Hf": 15.94, "La": 7.97, "O": 65.34, "Si": 3.12, "Ti": 7.63}, "method": "One cell of this glass, which learned potentials quenched from the melt and DFT then relaxed. One cell's values scatter about the glass's. Springs kept the hot anions from pairing. So fast a quench leaves more disorder than a real glass has, and the composition may really crystallise or unmix. VASP then calculated the cells in r²SCAN+rVV10 at one k-point, without spin. A cell counts as relaxed if no force is over 0.15 eV/Å. A learned potential proposes how the ions follow a strain or a field, and directions in which it slides are pinned. That can leave one cell's modulus a fifth too high. The moduli are Voigt's averages, an upper bound. Neighbours are counted within 1.32 times the cation's usual distance to its three nearest anions, and their means are over the cations. The mean bond length averages each kind of bond's median. The formation energy is from the elements' crystals and molecules, whose runs had their own cutoff and k-meshes, with no correction. The electrons' responses are plain r²SCAN's. The spectrum is of independent electrons on a finer mesh, with the empty bands raised by HSE06's shift. Tauc's line is fitted where α is 30,000 to 200,000 per cm, and no gap is given where it ends well below the cells' lowest transitions. The index is at 633 nm, from ε∞ in a finite field, with that spectrum's dispersion.", "check_against_measurements": {"summary": "Against measurements on dense films and bulk glasses of oxides and oxynitrides, this method's mean error, and its root-mean-square error in a change, were: density 1% low and 5% (45 cases); Young's modulus 18% low and 21% (29 cases); index 1% high and 3% (34 cases); dielectric constant κ 3% low and 37% (76 cases); Tauc gap 13% low and 23% (31 cases, and 1 with no value). Over amorphous materials of all sorts, they were 1% high and 2% for 50 bond lengths, and 1% high and 13% for 53 coordination numbers. No formation energy or thermal conductivity was compared.", "properties": {"density": {"bar": "met", "least_change_taken_as_resolved": "12%"}, "Young's modulus": {"bar": "missed, with an error in a change of 21% (23% among films), against a bar of 11% and 64% for predicting no change", "least_change_taken_as_resolved": "26%"}, "refractive index": {"bar": "missed, with an error in a change of 4.1% among films, against a bar of 3.5% and 19% for predicting no change", "least_change_taken_as_resolved": "7%"}, "dielectric constant κ": {"bar": "missed, with an error in a change of 37% (45% among films), against a bar of 15% and 90% for predicting no change", "least_change_taken_as_resolved": "57%"}, "Tauc gap": {"bar": "missed, with an error in a change of 23%, against a bar of 9% and 39% for predicting no change", "least_change_taken_as_resolved": "26%"}, "mean bond length": {"bar": "missed, with an error in a change of 2.7% among films, against a bar of 2% and 22% for predicting no change", "least_change_taken_as_resolved": "4%"}, "mean coordination number": {"bar": "missed, with an error in a change of 13% (15% among films), against a bar of 10% and 69% for predicting no change", "least_change_taken_as_resolved": "17%"}}}, "atoms_in_the_cell": {"Hf": 16, "La": 8, "O": 66, "Si": 3, "Ti": 8}, "density_g_per_cm3": 7.091, "mean_coordination": 6.2, "mean_bond_length_angstrom": 2.136, "formation_energy_ev_per_atom": -3.586, "failures": ["It gave no elastic constants. They came out unstable, which this method's noise can cause."], "structure_from_the_learned_potential": {"cubic_cell_side_angstrom": 10.923, "positions_angstrom": {"Hf": [[3.684, 5.763, 10.42], [10.012, 8.967, 5.468], [4.749, 0.49, 3.466], [9.895, 4.541, 2.401], [4.484, 0.107, 7.213], [2.518, 5.205, 2.371], [5.151, 0.746, 10.773], [6.256, 2.946, 6.29], [2.48, 9.559, 9.213], [8.1, 2.184, 0.264], [2.932, 2.936, 8.76], [1.038, 0.934, 7.195], [10.882, 0.232, 10.555], [8.235, 10.674, 2.73], [1.284, 6.444, 7.994], [7.852, 9.729, 10.695]], "La": [[5.87, 3.485, 2.4], [6.822, 6.921, 1.393], [3.656, 8.472, 5.222], [0.083, 7.362, 0.757], [5.902, 7.607, 8.195], [0.93, 10.702, 3.399], [8.32, 5.824, 5.323], [10.246, 4.113, 9.321]], "O": [[9.984, 2.098, 10.452], [8.358, 10.512, 6.107], [9.364, 1.138, 3.774], [4.344, 9.489, 2.839], [0.775, 9.233, 10.413], [7.289, 0.777, 9.759], [5.09, 6.726, 6.019], [7.64, 9.014, 1.741], [8.572, 5.933, 2.783], [1.073, 0.816, 1.318], [0.033, 10.814, 5.693], [2.154, 4.952, 8.967], [2.044, 6.095, 0.614], [8.606, 7.846, 10.508], [6.749, 1.019, 1.74], [5.814, 9.345, 6.357], [8.201, 2.72, 5.8], [3.051, 6.52, 3.896], [1.771, 4.124, 5.131], [7.958, 3.881, 10.007], [2.946, 1.799, 6.748], [1.016, 2.731, 8.207], [3.856, 4.043, 3.605], [7.546, 9.236, 8.507], [2.681, 7.509, 9.02], [10.288, 5.08, 0.567], [4.086, 4.658, 1.128], [5.374, 2.092, 4.469], [10.113, 4.336, 4.5], [2.019, 6.81, 6.208], [5.887, 9.835, 10.871], [1.374, 3.534, 2.191], [4.206, 1.473, 1.609], [1.216, 8.674, 4.602], [9.8, 9.523, 3.461], [10.468, 8.484, 7.397], [0.117, 2.342, 5.796], [6.008, 2.832, 10.803], [4.242, 1.254, 9.0], [0.635, 6.056, 2.889], [9.449, 10.286, 9.364], [4.384, 7.471, 0.522], [9.111, 0.113, 0.906], [6.476, 4.473, 4.859], [8.167, 6.754, 7.738], [4.338, 3.896, 6.115], [9.563, 1.193, 7.621], [2.758, 1.503, 3.664], [1.322, 0.422, 9.129], [8.371, 3.266, 1.933], [10.616, 6.644, 9.232], [5.627, 6.071, 3.185], [2.465, 2.598, 10.671], [7.964, 8.273, 5.188], [6.668, 10.436, 4.107], [6.328, 1.037, 7.147], [4.039, 10.75, 5.206], [2.393, 10.186, 7.23], [10.314, 6.991, 5.13], [6.553, 3.95, 7.966], [6.04, 5.743, 10.144], [3.383, 10.308, 10.922], [4.488, 4.172, 9.284], [10.872, 4.924, 6.956], [1.901, 8.753, 1.908], [4.464, 9.477, 8.477]], "Si": [[6.257, 4.121, 9.599], [7.102, 9.621, 5.454], [0.248, 3.967, 5.673]], "Ti": [[9.374, 1.408, 5.56], [3.207, 2.921, 4.999], [4.838, 5.46, 4.721], [3.542, 8.935, 1.291], [2.328, 2.14, 1.455], [8.148, 0.197, 8.123], [1.115, 6.867, 4.55], [9.229, 7.877, 8.632]]}}, "structure_relaxed_by_dft": {"cubic_cell_side_angstrom": 10.874, "positions_angstrom": {"Hf": [[3.634, 5.74, 10.357], [9.977, 8.918, 5.412], [4.731, 0.481, 3.444], [9.846, 4.488, 2.399], [4.462, 0.112, 7.18], [2.497, 5.192, 2.357], [5.132, 0.725, 10.736], [6.239, 2.926, 6.253], [2.474, 9.513, 9.184], [8.059, 2.173, 0.247], [2.918, 2.922, 8.693], [1.022, 0.908, 7.165], [10.842, 0.238, 10.508], [8.211, 10.635, 2.711], [1.268, 6.439, 7.963], [7.819, 9.679, 10.652]], "La": [[5.853, 3.485, 2.398], [6.768, 6.895, 1.381], [3.624, 8.443, 5.224], [0.02, 7.325, 0.791], [5.869, 7.572, 8.182], [0.968, 10.656, 3.388], [8.262, 5.802, 5.297], [10.215, 4.104, 9.285]], "O": [[9.942, 2.082, 10.382], [8.326, 10.467, 6.069], [9.333, 1.149, 3.74], [4.295, 9.443, 2.845], [0.774, 9.178, 10.366], [7.242, 0.759, 9.723], [5.1, 6.69, 6.018], [7.637, 8.969, 1.738], [8.527, 5.904, 2.752], [1.078, 0.809, 1.303], [0.032, 10.764, 5.65], [2.123, 4.924, 8.92], [2.006, 6.084, 0.611], [8.528, 7.786, 10.439], [6.707, 0.994, 1.699], [5.775, 9.312, 6.329], [8.199, 2.724, 5.81], [3.039, 6.507, 3.864], [1.767, 4.143, 5.11], [7.92, 3.883, 9.965], [2.944, 1.783, 6.717], [1.003, 2.724, 8.145], [3.827, 4.042, 3.607], [7.513, 9.223, 8.443], [2.71, 7.454, 8.988], [10.248, 5.047, 0.574], [4.063, 4.64, 1.13], [5.345, 2.079, 4.459], [10.056, 4.297, 4.477], [2.039, 6.784, 6.191], [5.856, 9.75, 10.822], [1.335, 3.518, 2.194], [4.186, 1.472, 1.614], [1.198, 8.633, 4.601], [9.775, 9.481, 3.422], [10.481, 8.419, 7.347], [0.142, 2.323, 5.759], [5.978, 2.827, 10.758], [4.234, 1.252, 8.961], [0.617, 6.015, 2.89], [9.421, 10.2, 9.319], [4.347, 7.43, 0.534], [9.078, 0.123, 0.893], [6.45, 4.425, 4.811], [8.144, 6.759, 7.658], [4.327, 3.883, 6.106], [9.574, 1.139, 7.59], [2.734, 1.516, 3.659], [1.35, 0.436, 9.102], [8.315, 3.232, 1.932], [10.562, 6.625, 9.214], [5.612, 6.054, 3.188], [2.454, 2.609, 10.621], [7.925, 8.239, 5.129], [6.634, 10.409, 4.08], [6.314, 1.027, 7.107], [3.99, 10.709, 5.176], [2.377, 10.11, 7.196], [10.266, 6.944, 5.096], [6.531, 3.931, 7.923], [6.001, 5.74, 10.079], [3.371, 10.262, 0.02], [4.464, 4.152, 9.238], [10.81, 4.921, 6.927], [1.844, 8.726, 1.921], [4.45, 9.444, 8.456]], "Si": [[6.222, 4.112, 9.553], [7.062, 9.58, 5.423], [0.246, 3.953, 5.653]], "Ti": [[9.352, 1.401, 5.527], [3.181, 2.9, 4.98], [4.814, 5.439, 4.718], [3.495, 8.877, 1.302], [2.316, 2.148, 1.445], [8.105, 0.188, 8.074], [1.119, 6.817, 4.541], [9.21, 7.853, 8.58]]}}, "run_times": ["melt and quench on the learned potential PET-MAD-S 1.6 (with VASP's single points, to correct its pressure), 6 runs (98 to 101 atoms): 4,078 to 7,613 s each on 4 vCPUs (Intel Xeon).", "r²SCAN+rVV10 relaxation in VASP, 6 runs (98 to 101 atoms): 427 to 2,253 s each on 16 vCPUs (AMD EPYC, Intel Xeon).", "r²SCAN response to a field in VASP, 4 runs (98 to 101 atoms): 2,271 to 4,184 s each on 16 vCPUs (AMD EPYC).", "r²SCAN+rVV10 force constants in VASP, 4 runs (98 to 101 atoms): 829 to 1,190 s each on 16 vCPUs (AMD EPYC, Intel Xeon).", "r²SCAN+rVV10 elastic constants in VASP, 5 runs (98 to 101 atoms): 1,221 to 2,006 s each on 16 vCPUs (AMD EPYC).", "HSE06 levels in VASP, 4 runs (98 to 101 atoms): 252 to 451 s each on 16 vCPUs (AMD EPYC, Intel Xeon).", "r²SCAN optical spectrum in VASP, 4 runs (98 to 101 atoms): 776 to 1,208 s each on 16 vCPUs (AMD EPYC, Intel Xeon).", "r²SCAN response to a field in VASP (again, by damped steps, as the Born charges had missed their sum rule) (101 atoms): 4,180 s on 16 vCPUs (AMD EPYC).", "r²SCAN+rVV10 elastic constants in VASP, with no result: 1,713 s on 16 vCPUs (AMD EPYC)."]}